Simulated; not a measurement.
{"what": "The passage of one Mo atom through graphene with no defect, at 2% biaxial tension.", "series": ["Metals through graphene with no defect, at 2% biaxial tension (the metal changes)", "Mo through graphene with no defect, under biaxial tension (the strain changes)"], "method": "Plane-wave PAW DFT in our DFT code, with a smooth cutoff about 450 eV, Gaussian smearing of 0.05 eV, a dipole correction and a search for lower electronic states at each minimum and top. Structures, and every value that names no other method, are from r²SCAN+rVV10 on a shifted 2×2 k-mesh, at its own lattice constant. The values of HSE06+rVV10, rev-vdW-DF2, RPBE are single points at those structures, and not their own minima or saddles. HSE06's rVV10 has our DFT code's own fitted damping. RPBE has no dispersion. Each value under energies includes the change that r²SCAN+rVV10 gave on a shifted 4×4 k-mesh. The periodic cell is neutral, with one guest, and the sheet free-standing, with no substrate, metal film or field. Energies are static, with no zero-point or thermal terms, and with collinear spin and no spin–orbit coupling.", "search": "The learned potential PET-MAD-S 1.6 proposed the structures: it dropped the atom on up to ten spots of each face (or of one, where they're alike) and put it at 16 random places in the sheet, all within 2.3 Å of the cell's middle, and relaxed 4 ways through, of which 1 had its minima relaxed in DFT. The minima and tops given here were then relaxed in r²SCAN+rVV10, with every atom free and the cell fixed, the tops by a climbing elastic band. The atom was also dropped on any of the usual sites that those lacked in r²SCAN+rVV10 itself. The path is the lowest over all those hops, which may be joined through copies by symmetry. Hops that looked far lower than the highest weren't climbed. No path was tried on which the atom stays behind in place of one of the sheet's, so a lower route may exist.", "lab_check": "The barriers are unchecked, as we found no measured one for a metal's passage through a known opening. Against related measurements, mostly on supported sheets or bulk crystals, r²SCAN+rVV10 missed two of our marks. Taking a top under the free atom's energy plus 0.3 eV as passable, it gave 4 of 5 reported outcomes (3 of them inferred with DFT's help), but not the only one that was blocked, Au at bilayer silica. For K on graphene it gave a binding 46% (0.46 eV) stronger, and a height just over 7% lower, than those on graphite, against marks of 25% and 7%. It met our marks on 6 bond lengths in graphene's holes (1.2% off on average; 4 are EXAFS fits of N-doped carbon powders) and on adatoms' sites and magnetism (5 of 6 right, but not Co's site).", "known_errors": "The search can miss a lower path or minimum. A second one, with other random starts and twice the effort, moved 5 of 58 random cases' barriers by over 0.1 eV: one down by 0.4 eV (53%), and four up by 8 to 14%. Another learned potential led DFT to a barrier over 0.1 eV lower in 2 of 27 (by 4 to 5%), and to such a deeper minimum in 1 of 28 (by 7% of its binding). Cells about twice as large moved 10 barriers by 0.05 eV on average (1.5% of their mean, but 45% of the smallest), and their binding energies by up to 7%, though the cases that depend most on the k-mesh weren't among them. In 4 cases VASP, on the same structures, differed by up to 0.02 eV in the barrier (at most 8%) and up to 0.13 eV in the binding energy (29% of that one).", "definitions": "A minimum counts if the guest has pulled none of the sheet's atoms from its place, or else only where no other was found. A landing is the lowest such one that an atom dropped from that side relaxed into, which can lie within the sheet, or at which the proposed paths stopped at over 0.5 Å from the middle on that side, if the way from there has the same top. A barrier is the path's top over that landing, so it leaves out the energy to get away again afterwards. The binding energy is the free atom's and the empty sheet's, less that of the deepest minimum that counts, which needn't lie on the path. A height is over the sheet's middle plane, as that lies about the atom. The solid metal is bcc Mo.", "empty_sheet": {"cell": "C72", "unstrained_lattice_constant_A": 2.455, "faces_are_alike": true, "widest_straight_channel_radius_to_the_nuclei_A": 1.45, "buckling_A": 0.0, "cell_moment_muB": {"r²SCAN+rVV10": 0.0, "HSE06+rVV10": 0.0, "rev-vdW-DF2": 0.0, "RPBE": 0.0}, "work_function_of_the_upper_face_eV": 4.44}, "free_atom_moment_muB": {"r²SCAN+rVV10": 6.0, "HSE06+rVV10": 6.0, "rev-vdW-DF2": 6.0, "RPBE": 6.0}, "outcome": "In r²SCAN+rVV10 the cell's moment is 6 μB at the upper landing and 0 at the top, so the barrier assumes that the spin changes freely on the way.", "energies": {"barrier_from_above_eV": {"r²SCAN+rVV10": 6.43, "HSE06+rVV10": 6.69, "rev-vdW-DF2": 5.57, "RPBE": 6.13}, "binding_energy_eV": {"r²SCAN+rVV10": 0.37, "HSE06+rVV10": 0.33, "rev-vdW-DF2": 0.44, "RPBE": -0.11}, "top_over_the_free_atom_eV": {"r²SCAN+rVV10": 6.07, "HSE06+rVV10": 6.36, "rev-vdW-DF2": 5.13, "RPBE": 6.25}, "deepest_minimum_over_the_solid_metal_eV": {"r²SCAN+rVV10": 5.63}, "top_over_the_solid_metal_eV": {"r²SCAN+rVV10": 12.06}}, "agreement": {"barrier_from_above": "The 4 functionals span 1.12 eV (17% of r²SCAN+rVV10's value), and agree on the sign.", "binding_energy": "The 4 functionals span 0.55 eV (149% of r²SCAN+rVV10's value), and differ in sign.", "top_over_the_free_atom": "The 4 functionals span 1.23 eV (20% of r²SCAN+rVV10's value), and agree on the sign."}, "rates": {"about": "log₁₀ of the passages a second of an atom at the upper landing, by Arrhenius's law with an assumed, and not calculated, attempt frequency of 10¹³ per second. It leaves out getting away on the far side, and the atom's leaving by easier ways.", "at_100_C": {"r²SCAN+rVV10": -73.8, "HSE06+rVV10": -77.4, "rev-vdW-DF2": -62.2, "RPBE": -69.8, "spread_in_decades": 15.1}, "at_400_C": {"r²SCAN+rVV10": -35.1, "HSE06+rVV10": -37.1, "rev-vdW-DF2": -28.7, "RPBE": -32.9, "spread_in_decades": 8.4}}, "landing_from_above": {"height_A": 2.49, "nearest_neighbours_A": {"C": [2.45]}, "guest_hirshfeld_moment_muB": 5.3, "guest_bader_charge_e": 0.28, "largest_move_of_a_sheet_atom_A": 0.07, "cell_moment_muB": {"r²SCAN+rVV10": 6.0, "HSE06+rVV10": 6.0, "rev-vdW-DF2": 5.99, "RPBE": 5.98}, "about_the_moments": "On the finer k-mesh r²SCAN+rVV10 gives the cell 5.79 μB, so these moments, and the splitting of any levels, come partly from the coarser one.", "work_function_of_the_upper_face_eV": 4.2}, "top_of_the_path": {"height_A": 0.3, "nearest_neighbours_A": {"C": [1.93, 1.94, 1.97, 1.98, 2.28, 2.38, 2.38, 2.4]}, "guest_hirshfeld_moment_muB": 0.67, "guest_bader_charge_e": 1.51, "sheet_bonds_opened": ["C–C from 1.45 to 2.94 Å", "C–C from 1.45 to 2.95 Å"], "largest_move_of_a_sheet_atom_A": 1.69, "cell_moment_muB": {"r²SCAN+rVV10": 0.0, "HSE06+rVV10": 0.0, "rev-vdW-DF2": 0.0, "RPBE": 0.0}, "work_function_of_the_upper_face_eV": 4.33, "energy_of_bending_the_sheet_alone_eV": 13.01}, "path": {"about": "From above to below, in r²SCAN+rVV10, without the finer mesh. Energies count from the landing from above, and the images' include the smearing's entropy.", "steps": [{"minimum_eV": 0.0, "height_A": 2.49, "nearest_neighbours_A": {"C": [2.45]}}, {"hop": "not climbed, as it looked far lower than the highest"}, {"minimum_eV": 0.4, "height_A": 1.64, "nearest_neighbours_A": {"C": [2.2, 2.2, 2.21, 2.21, 2.21, 2.21]}}, {"hop": "climbed", "top_eV": 6.44, "images_height_A": [1.64, 2.41, 1.38, 0.3, -0.22, -0.85, -1.27, -1.74, -1.64], "images_eV": [0.4, 0.02, 5.09, 6.44, 4.97, 5.4, 3.73, 1.14, 0.4], "images_cell_moment_muB": [0.0, 6.0, 2.0, 0.0, 0.0, 0.0, 0.0, 0.0, 0.0], "its_dips_relaxed": [{"minimum_eV": 0.0, "height_A": 2.49, "nearest_neighbours_A": {"C": [2.46]}}, {"minimum_eV": 4.48, "height_A": -0.14, "nearest_neighbours_A": {"C": [1.99, 2.03, 2.04, 2.12, 2.16, 2.31, 2.49]}}]}, {"minimum_eV": 0.4, "height_A": -1.64, "nearest_neighbours_A": {"C": [2.2, 2.2, 2.21, 2.21, 2.21, 2.21]}}, {"hop": "not climbed, as it looked far lower than the highest"}, {"minimum_eV": 0.0, "height_A": -2.49, "nearest_neighbours_A": {"C": [2.45]}}]}, "structures": {"about": "Cartesian positions in Å, from r²SCAN+rVV10, of the guest and of 24 of the sheet's atoms about its way.", "cell": [[15.023, 0.0, 0.0], [-7.512, 13.01, 0.0], [0.0, 0.0, 14.0]], "empty": ["C 0.00 1.45 0.00", "C 1.25 0.72 0.00", "C -1.25 3.61 0.00", "C 0.00 2.89 0.00", "C 2.50 -2.89 0.00", "C 1.25 -0.72 0.00", "C 2.50 -1.45 0.00", "C 2.50 1.45 0.00", "C 3.76 0.72 0.00", "C 1.25 3.61 0.00", "C 2.50 2.89 0.00", "C 3.76 -0.72 0.00", "C -3.76 0.72 0.00", "C -2.50 -2.89 0.00", "C -1.25 -3.61 0.00", "C -3.76 -0.72 0.00", "C -2.50 -1.45 0.00", "C -2.50 1.45 0.00", "C -1.25 0.72 0.00", "C -2.50 2.89 0.00", "C 0.00 -2.89 0.00", "C 1.25 -3.61 0.00", "C -1.25 -0.72 0.00", "C 0.00 -1.45 0.00"], "landing_from_above": ["Mo 1.19 -0.78 2.52", "C 0.00 1.45 0.01", "C 1.25 0.74 0.03", "C -1.25 3.62 0.00", "C 0.00 2.89 0.00", "C 2.51 -2.90 0.01", "C 1.25 -0.72 0.07", "C 2.51 -1.45 0.03", "C 2.51 1.45 0.01", "C 3.76 0.72 0.01", "C 1.25 3.62 0.00", "C 2.50 2.90 0.00", "C 3.76 -0.72 0.01", "C -3.76 0.72 0.00", "C -2.51 -2.89 0.00", "C -1.25 -3.62 0.00", "C -3.76 -0.72 0.00", "C -2.51 -1.45 0.00", "C -2.50 1.45 0.00", "C -1.26 0.73 0.01", "C -2.50 2.89 0.00", "C 0.00 -2.90 0.01", "C 1.25 -3.62 0.01", "C -1.26 -0.72 0.01", "C -0.01 -1.45 0.03"], "top_of_the_path": ["Mo 0.47 -0.74 -0.06", "C 0.00 1.56 0.31", "C 1.29 0.97 0.27", "C -1.28 3.67 0.18", "C -0.02 2.98 0.20", "C 2.56 -3.01 -0.19", "C 1.58 -1.33 -1.53", "C 2.56 -1.57 -0.43", "C 2.53 1.55 0.10", "C 3.74 0.74 -0.05", "C 1.25 3.68 0.15", "C 2.52 2.98 0.10", "C 3.75 -0.72 -0.16", "C -3.81 0.75 0.15", "C -2.50 -2.88 -0.06", "C -1.26 -3.62 -0.21", "C -3.83 -0.69 0.12", "C -2.59 -1.41 0.11", "C -2.57 1.51 0.21", "C -1.35 0.78 0.31", "C -2.54 2.94 0.18", "C 0.07 -3.04 -0.54", "C 1.32 -3.73 -0.21", "C -1.46 -0.63 0.28", "C 0.37 -2.06 -1.54"]}, "run_times": ["relaxation with r²SCAN+rVV10 in our DFT code (2 atoms): 4 s on 8 vCPUs (AMD EPYC).", "starting structures, relaxed by the learned potential PET-MAD-S 1.6 (72 atoms): 87 s on 4 vCPUs (AMD EPYC).", "r²SCAN+rVV10 relaxations in our DFT code, with searches for lower electronic states, 8 runs (72 to 73 atoms): 89 to 981 s each on 16 vCPUs (AMD EPYC, Intel Xeon).", "a search for resting places and paths, by the learned potential PET-MAD-S 1.6 (73 atoms): 411 s on 8 vCPUs (AMD EPYC).", "r²SCAN+rVV10 climbing elastic band in our DFT code, with a search for lower electronic states at its top (73 atoms): 2,387 s on 16 vCPUs (AMD EPYC).", "single points in our DFT code, with searches for lower electronic states, by r²SCAN+rVV10, rev-vdW-DF2, RPBE, 4 runs (1 to 73 atoms): 29 to 621 s each on 16 vCPUs (AMD EPYC, Intel Xeon).", "HSE06+rVV10 single point in our DFT code, started from r²SCAN+rVV10's, with searches for lower electronic states, 4 runs (1 to 73 atoms): 16 to 35 s each on one H200.", "single points in our DFT code, with searches for lower electronic states, by r²SCAN+rVV10 (72 atoms): 299 s on 16 vCPUs (AMD EPYC).", "r²SCAN+rVV10 relaxation of the solid metal in our DFT code (1 atoms): 9 s on 8 vCPUs (AMD EPYC)."]}